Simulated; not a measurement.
{"formula": "BaZr2F11", "space_group": "Ibam", "property": "magnetic moments under pressure", "method": {"name": "r²SCAN, from cells of slightly less and more volume with the shape and atoms relaxed, at 0 K", "program": "dft", "known_error": "In our tests of r²SCAN on three strongly magnetic metals, the net moment's fall with pressure was within 12% of the measured one in two of them, but three times too small in YFe₂, and in 29 crystals whose d ln m/d ln V was 1 or more, another meta-GGA found no magnetic order in half, and typically differed by a factor of two in the rest."}, "notes": ["The remaining notes are on the crystal's structure and ground state.", "r²SCAN can give a metal moments that are too large, or that the real one lacks, and can choose the wrong order."], "caution": "Some of these results are doubtful; see the notes after them.", "values": {"log_moment_slope_with_log_volume": 0.02, "hydrostatic_bulk_modulus_GPa": 44.4}, "structure": {"cell": {"a": 7.89, "b": 10.523, "c": 12.088}, "sites": [["Ba", "4a", 0, 0, 0.25], ["Zr", "8j", 0.1293, 0.3235, 0], ["F", "4d", 0.5, 0, 0], ["F", "8j", 0.132, 0.7188, 0], ["F", "16k", 0.1027, 0.1921, 0.1221], ["F", "16k", 0.2465, 0.0832, 0.381]], "relaxed_in": "r²SCAN", "starting_structure": "a calculated one from the Alexandria database"}, "ground_state": {"method": "r²SCAN", "program": "dft", "energy_above_hull_meV_per_atom": 106, "magnetic_order": "ferromagnetic", "kind_of_order_is_decided_in_this_method": false}, "notes_on_the_results": {"notes": ["With 2% less and more volume (steps of 0.02 in ln V), and the shape and atoms relaxed, in the same magnetic order, the pressure changes by +0.90 and −0.88 GPa, which is a bulk modulus of 44.4 GPa. Each 1% of volume changes a by 0.13%, b by 0.15% and c by 0.71%.", "The integral of the spin density's size, which is 0.08 μB per atom, changes by −0.04% when squeezed and by +0.04% when stretched, so d ln m/d ln V is 0.02. The net moment doesn't change.", "Its elastic constants didn't settle whether the structure is mechanically stable, and these results are for it with its symmetry kept.", "The remaining notes are on the crystal's structure and ground state.", "The magnetic order is undecided, since a rougher run with opposed spins, which are slight within the atomic spheres, ended near or below parallel spins and wasn't followed up.", "The ground state's Fermi level lies about 0.1 eV below a gap of about 6.8 eV, with 2 holes between them for every 28 atoms. The crystal's carriers and moments are those of holes in its anions' p bands. A functional without exact exchange spreads such holes too far, and so can a hybrid on the same symmetric structure. A real crystal would probably trap them, on single anions or in bonds between two, and not be a magnetic metal."]}, "run_times": {"this_property": ["r²SCAN relaxation in a fixed cell, 8 runs (28 atoms, 192 k-points, spin-polarised): from 39 s (2 steps) to 3.7 min (6 steps) on 16 vCPUs, summing to 16 min."]}}